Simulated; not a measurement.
{"series": "Ions by the loss of NH2 from Hf(NH2)₃₋ₙ(NMe2)ₙ, in the gas", "what_changes": "the number of NH2 ligands that NMe2 replaces, n", "about": "These values are gathered from the members' own records, and the series may have further members that aren't given here. A pair of members is compared in the methods that have both. The methods disagree on it if two put it in opposite orders, each by more than any stated margin, and it's otherwise too close to tell if one is within that margin. Signs are counted likewise. A percentage is null where the mean size is within the margin. Agreement between methods doesn't show that they're right.", "quantities": [{"quantity": "the threshold at 0 K of dissociative attachment, with the electron on what is lost, in eV", "methods_and_checks": ["A threshold is the least energy that an electron has to bring for the parts at rest, with no barrier or resonance calculated, and a negative one means that the step gives out energy. Single points in PySCF, in a triple-zeta basis with diffuse functions (quadruple zeta for CCSD(T)), on ωB97X-D3(BJ) structures, with a shared spin–orbit shift and, unless the value is vertical, zero-point energy. A member may never have been made. Each ion has the lowest form that any start reached. Other isomers weren't searched for, and may lie lower. Thresholds of attachment aren't checked against measurements."], "members": [{"member": "e⁻ + Hf(NH2)3 → Hf(NH2)2 + NH2⁻", "ωB97M-V": 3.58, "PBE0-D3(BJ)": 3.85, "r²SCAN-D4": 4.13, "B2GP-PLYP-D3(BJ)": 3.66, "CCSD(T)": 3.46}, {"member": "e⁻ + Hf(NH2)2(NMe2) → Hf(NH2)(NMe2) + NH2⁻", "ωB97M-V": 3.58, "PBE0-D3(BJ)": 3.82, "r²SCAN-D4": 4.08, "B2GP-PLYP-D3(BJ)": 3.63, "CCSD(T)": 3.44}, {"member": "e⁻ + Hf(NH2)(NMe2)2 → Hf(NMe2)2 + NH2⁻", "ωB97M-V": 3.54, "PBE0-D3(BJ)": 3.79, "r²SCAN-D4": 3.99, "B2GP-PLYP-D3(BJ)": 3.62}], "agreement": {"margin": 0.05, "all methods": {"on_each_member's_sign": {"agree": 3, "disagree": 0}, "on_each_pair's_order": {"agree": 0, "disagree": 0, "too_close_to_tell": 3}}, "PBE0-D3(BJ) against ωB97M-V": {"on_each_member's_sign": {"agree": 3, "disagree": 0}, "on_each_pair's_order": {"agree": 0, "disagree": 0, "too_close_to_tell": 3}, "mean_difference": 0.253, "mean_absolute_difference_as_percent_of_the_mean_size": 7.1, "mean_absolute_difference_in_changes_between_members_as_percent_of_their_mean_size": null}, "r²SCAN-D4 against ωB97M-V": {"on_each_member's_sign": {"agree": 3, "disagree": 0}, "on_each_pair's_order": {"agree": 0, "disagree": 0, "too_close_to_tell": 3}, "mean_difference": 0.5, "mean_absolute_difference_as_percent_of_the_mean_size": 14.0, "mean_absolute_difference_in_changes_between_members_as_percent_of_their_mean_size": null}, "B2GP-PLYP-D3(BJ) against ωB97M-V": {"on_each_member's_sign": {"agree": 3, "disagree": 0}, "on_each_pair's_order": {"agree": 0, "disagree": 0, "too_close_to_tell": 3}, "mean_difference": 0.07, "mean_absolute_difference_as_percent_of_the_mean_size": 2.0, "mean_absolute_difference_in_changes_between_members_as_percent_of_their_mean_size": null}, "CCSD(T) against ωB97M-V": {"on_each_member's_sign": {"agree": 2, "disagree": 0}, "on_each_pair's_order": {"agree": 0, "disagree": 0, "too_close_to_tell": 1}, "mean_difference": -0.13, "mean_absolute_difference_as_percent_of_the_mean_size": 3.6, "mean_absolute_difference_in_changes_between_members_as_percent_of_their_mean_size": null}}}, {"quantity": "the threshold at 0 K of dissociative ionisation, in eV", "methods_and_checks": ["A threshold is the least energy that an electron has to bring for the parts at rest, with no barrier or resonance calculated, and a negative one means that the step gives out energy. Single points in PySCF, in a triple-zeta basis with diffuse functions (quadruple zeta for CCSD(T)), on ωB97X-D3(BJ) structures, with a shared spin–orbit shift and, unless the value is vertical, zero-point energy. A member may never have been made. Each ion has the lowest form that any start reached. Other isomers weren't searched for, and may lie lower. The check that follows covers only the members that are marked as within it. On 16 measured thresholds of dissociative ionisation (of halomethanes, three hydrides and three carbonyls), ωB97M-V is off by a mean of 0.25 eV (2.1%), which passes the limit of 3% that was set beforehand, as do its trends."], "members": [{"member": "e⁻ + Hf(NH2)3 → Hf(NH2)2⁺ + NH2 + 2 e⁻", "ωB97M-V": 10.61, "PBE0-D3(BJ)": 10.49, "r²SCAN-D4": 10.54, "B2GP-PLYP-D3(BJ)": 10.56, "CCSD(T)": 10.66}, {"member": "e⁻ + Hf(NH2)2(NMe2) → Hf(NH2)(NMe2)⁺ + NH2 + 2 e⁻", "ωB97M-V": 10.37, "PBE0-D3(BJ)": 10.22, "r²SCAN-D4": 10.27, "B2GP-PLYP-D3(BJ)": 10.25, "CCSD(T)": 10.37}, {"member": "e⁻ + Hf(NH2)(NMe2)2 → Hf(NMe2)2⁺ + NH2 + 2 e⁻", "ωB97M-V": 10.08, "PBE0-D3(BJ)": 9.94, "r²SCAN-D4": 9.96, "B2GP-PLYP-D3(BJ)": 9.98}], "agreement": {"margin": 0.05, "all methods": {"on_each_member's_sign": {"agree": 3, "disagree": 0}, "on_each_pair's_order": {"agree": 3, "disagree": 0}}, "PBE0-D3(BJ) against ωB97M-V": {"on_each_member's_sign": {"agree": 3, "disagree": 0}, "on_each_pair's_order": {"agree": 3, "disagree": 0}, "mean_difference": -0.137, "mean_absolute_difference_as_percent_of_the_mean_size": 1.3, "mean_absolute_difference_in_changes_between_members_as_percent_of_their_mean_size": 5.7}, "r²SCAN-D4 against ωB97M-V": {"on_each_member's_sign": {"agree": 3, "disagree": 0}, "on_each_pair's_order": {"agree": 3, "disagree": 0}, "mean_difference": -0.0967, "mean_absolute_difference_as_percent_of_the_mean_size": 0.9, "mean_absolute_difference_in_changes_between_members_as_percent_of_their_mean_size": 9.4}, "B2GP-PLYP-D3(BJ) against ωB97M-V": {"on_each_member's_sign": {"agree": 3, "disagree": 0}, "on_each_pair's_order": {"agree": 3, "disagree": 0}, "mean_difference": -0.09, "mean_absolute_difference_as_percent_of_the_mean_size": 0.9, "mean_absolute_difference_in_changes_between_members_as_percent_of_their_mean_size": 13.2}, "CCSD(T) against ωB97M-V": {"on_each_member's_sign": {"agree": 2, "disagree": 0}, "on_each_pair's_order": {"agree": 1, "disagree": 0}, "mean_difference": 0.025, "mean_absolute_difference_as_percent_of_the_mean_size": 0.2, "mean_absolute_difference_in_changes_between_members_as_percent_of_their_mean_size": 20.8}}}, {"quantity": "the threshold at 0 K of dissociative attachment, with the electron on what remains, in eV", "methods_and_checks": ["A threshold is the least energy that an electron has to bring for the parts at rest, with no barrier or resonance calculated, and a negative one means that the step gives out energy. Single points in PySCF, in a triple-zeta basis with diffuse functions (quadruple zeta for CCSD(T)), on ωB97X-D3(BJ) structures, with a shared spin–orbit shift and, unless the value is vertical, zero-point energy. A member may never have been made. Each ion has the lowest form that any start reached. Other isomers weren't searched for, and may lie lower. Thresholds of attachment aren't checked against measurements."], "members": [{"member": "e⁻ + Hf(NH2)3 → Hf(NH2)2⁻ + NH2", "ωB97M-V": 4.21, "PBE0-D3(BJ)": 4.18, "r²SCAN-D4": 4.24, "B2GP-PLYP-D3(BJ)": 4.22, "CCSD(T)": 4.07}, {"member": "e⁻ + Hf(NH2)2(NMe2) → Hf(NH2)(NMe2)⁻ + NH2", "ωB97M-V": 4.24, "PBE0-D3(BJ)": 4.18, "r²SCAN-D4": 4.23, "B2GP-PLYP-D3(BJ)": 4.25, "CCSD(T)": 4.11}, {"member": "e⁻ + Hf(NH2)(NMe2)2 → Hf(NMe2)2⁻ + NH2", "ωB97M-V": 4.3, "PBE0-D3(BJ)": 4.24, "r²SCAN-D4": 4.27, "B2GP-PLYP-D3(BJ)": 4.32}], "agreement": {"margin": 0.05, "all methods": {"on_each_member's_sign": {"agree": 3, "disagree": 0}, "on_each_pair's_order": {"agree": 0, "disagree": 0, "too_close_to_tell": 3}}, "PBE0-D3(BJ) against ωB97M-V": {"on_each_member's_sign": {"agree": 3, "disagree": 0}, "on_each_pair's_order": {"agree": 2, "disagree": 0, "too_close_to_tell": 1}, "mean_difference": -0.05, "mean_absolute_difference_as_percent_of_the_mean_size": 1.2, "mean_absolute_difference_in_changes_between_members_as_percent_of_their_mean_size": 33.3}, "r²SCAN-D4 against ωB97M-V": {"on_each_member's_sign": {"agree": 3, "disagree": 0}, "on_each_pair's_order": {"agree": 0, "disagree": 0, "too_close_to_tell": 3}, "mean_difference": -0.00333, "mean_absolute_difference_as_percent_of_the_mean_size": 0.5, "mean_absolute_difference_in_changes_between_members_as_percent_of_their_mean_size": 66.7}, "B2GP-PLYP-D3(BJ) against ωB97M-V": {"on_each_member's_sign": {"agree": 3, "disagree": 0}, "on_each_pair's_order": {"agree": 2, "disagree": 0, "too_close_to_tell": 1}, "mean_difference": 0.0133, "mean_absolute_difference_as_percent_of_the_mean_size": 0.3, "mean_absolute_difference_in_changes_between_members_as_percent_of_their_mean_size": 11.1}, "CCSD(T) against ωB97M-V": {"on_each_member's_sign": {"agree": 2, "disagree": 0}, "on_each_pair's_order": {"agree": 0, "disagree": 0, "too_close_to_tell": 1}, "mean_difference": -0.135, "mean_absolute_difference_as_percent_of_the_mean_size": 3.2, "mean_absolute_difference_in_changes_between_members_as_percent_of_their_mean_size": null}}}]}